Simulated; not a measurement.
{"formula": "Li4Be3(PO4)3Cl", "space_group": "P-43n", "property": "orbital make-up of the electronic states", "method": {"name": "r²SCAN, with Löwdin's projections of the states", "program": "our DFT code", "known_error": "In our tests on 61 crystals, our DFT code and VASP agreed within 0.05 eV on a centre and 1 point on a share nine times in ten, but another choice of orbitals often changes a share by 10 to 60% of itself, and typically moves a centre by 0.1 eV, or by 0.3 for an early metal's d and 0.7 for a metal's p."}, "notes": ["Our DFT code projects the states on free atoms' orbitals, made orthogonal by Löwdin's method, and our own script averages over energy, so counts and shares are approximate.", "A shell's centre is the mean energy of the middle 80% of its filled states, over all its element's atoms, and its marks are the means around their 10% and 90% points. Its count includes its share of the bonds, so a formally empty shell has one too.", "What a shell has below the lowest energy that is counted, as in the 2s bands of N, O and F, is left out, so its count can be short.", "Energies are from the valence-band top, and states are counted down to −12 eV. A shell may have gaps between its marks, so its centre is a mean and needn't be a level. Weight in a distant band can pull a mark far out, and the centre too.", "The shares of the highest filled and the lowest empty state are means over any states that are degenerate with them. Those within 0.3 eV can differ, since a flatter band nearby can outweigh that state.", "The remaining notes are on the crystal's structure and ground state.", "The gap in r²SCAN is typically 20 to 30% too narrow, by our tests."], "caution": "Some of these results are doubtful; see the notes after them.", "structure": {"cell": {"a": 8.013}, "sites": [["Li", "8e", 0.1745, 0.1745, 0.1745], ["Be", "6c", 0.25, 0.5, 0], ["P", "6d", 0.25, 0, 0.5], ["O", "24i", 0.085, 0.3649, 0.6434], ["Cl", "2a", 0, 0, 0]], "relaxed_in": "r²SCAN", "starting_structure": "a measured one from the Crystallography Open Database"}, "values": {"filled_shells": {"P 3p": {"electrons_per_atom": 1.1, "centre_eV": -4.92, "lower_mark_eV": -5.9, "upper_mark_eV": -2.5}, "O 2p": {"electrons_per_atom": 5.1, "centre_eV": -2.51, "lower_mark_eV": -6.1, "upper_mark_eV": -0.3}, "Cl 3p": {"electrons_per_atom": 5.7, "centre_eV": -0.37, "lower_mark_eV": -0.9, "upper_mark_eV": -0.2}}, "shares_within_0.3_eV_of_the_valence_band_top_percent": {"O 2p": 68, "Cl 3p": 30, "the rest": 2}, "shares_within_0.3_eV_of_the_conduction_band_bottom_percent": {"O 2p": 2, "the rest": 97}, "shares_of_the_highest_filled_state_percent": {"O 2p": 98, "the rest": 1}, "shares_of_the_lowest_empty_state_percent": {"O 2p": 1, "the rest": 99}}, "ground_state": {"method": "r²SCAN", "program": "our DFT code", "energy_above_hull_meV_per_atom": 0, "magnetic_order": "none"}, "notes_on_the_results": {"notes": ["The rest of the states lies in shells that aren't named, such as most elements' outer s, or in no orbital, as between the atoms. At the conduction-band bottom it is so large that the named shells are a poor description. Most metals' empty p shells aren't projected on, so their neighbours' counts and shares take in part of that weight."]}, "run_times": {"this_property": ["Our DFT code, r²SCAN single point with density of states (46 atoms, 3×3×3 k-mesh, 7×7×7 k-mesh for the density of states): 34 s on 16 vCPUs (AMD EPYC)."]}}